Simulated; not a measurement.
{"formula": "Na3Ag2SbO6", "space_group": "C2/m", "property": "magnetic ground state among collinear orders", "method": {"name": "r²SCAN", "program": "dft", "known_error": "On insulators without a U in our tests, it told rightly whether a magnet has a net moment or is an antiferromagnet in 124 of 135, missed measured ordered moments by 0.4 μB on average, and gave an order to 9 of 22 that really have none. Its competing phases and elements may have used any of our builds. Put on one zero, their energies agreed within 0.13 meV per atom in nine of ten, but about one magnetic run in fifty ended in another state."}, "notes": ["The moments are spins alone, and a site's is that within a sphere whose radius is about 0.4 of its atom's shortest bond.", "A label such as O1 counts that element's sites, in the structure's order.", "The values with spin–orbit coupling rest on a further run, with no atom moved and the spins started along c. All the others leave it out."], "caution": "Some of these results are doubtful; see the notes after them.", "values": {"magnetic_order": "antiferromagnetic", "kind_of_order_is_decided_in_this_method": true, "net_moment_μB_per_formula_unit": 0.0, "site_moments_μB": {"Ag": [0.39, -0.39], "O1": [0.23, -0.23], "O2": [0.13, -0.13, 0.11, -0.11]}, "with_spin_orbit": {"sizes_of_spin_moments_μB": {"Ag": 0.39, "O": {"from": 0.11, "to": 0.23}}}, "without_it_on_the_same_k_points": {"sizes_of_spin_moments_μB": {"Ag": 0.39, "O": {"from": 0.11, "to": 0.23}}}, "list_of_orders": [{"order": "the ground state's order (spins opposed in none of the Ag–Ag pairs at 3.20 Å, half at 3.36 Å and none at 5.87 Å)", "energy_meV_per_magnetic_atom": -36}, {"order": "spins opposed in none of the Ag–Ag pairs at 3.20 Å, half at 3.36 Å and all at 5.87 Å", "energy_meV_per_magnetic_atom": -35}, {"order": "spins opposed in all of the Ag–Ag pairs at 3.20 Å, all at 3.36 Å and all at 5.87 Å", "energy_meV_per_magnetic_atom": -24}, {"order": "spins opposed in all of the Ag–Ag pairs at 3.20 Å, all at 3.36 Å and none at 5.87 Å", "energy_meV_per_magnetic_atom": -23}, {"order": "parallel spins", "energy_meV_per_magnetic_atom": 0}]}, "structure": {"cell": {"a": 6.009, "b": 9.433, "c": 5.876, "beta": 115.05}, "sites": [["Na", "2a", 0, 0, 0], ["Na", "4g", 0, 0.3256, 0], ["Ag", "4h", 0, 0.1691, 0.5], ["Sb", "2d", 0, 0.5, 0.5], ["O", "4i", 0.2726, 0, 0.6833], ["O", "8j", 0.2009, 0.3493, 0.7336]], "relaxed_in": "r²SCAN", "starting_structure": "a calculated one, made by putting other elements into a structure from the Materials Project or the Crystallography Open Database and relaxing it with the learned potential PET-OMat"}, "ground_state": {"method": "r²SCAN", "program": "dft", "energy_above_hull_meV_per_atom": 35}, "notes_on_the_results": {"notes": ["By their coarse meshes of k-points, the list's energies can be several meV off.", "Spins are parallel out to 3.19 Å, and opposed in half of the Ag–Ag pairs at 3.37 Å. The spins form (110) layers 1.6 to 3.1 Å apart, two up and two down.", "This is the lowest state found from 13 collinear starts. The list's distances and energies, per Ag, are from rougher runs with fewer k-points, on the structure relaxed from parallel spins. With the two compared states relaxed and with the full k-points, this state lies 36 meV per Ag below parallel spins. The list leaves out further states, from −19.9 up. In the list, the state at 0 is a metal.", "Without a U, the gap in r²SCAN of a compound with moments on an open d shell can be several times too narrow."]}}